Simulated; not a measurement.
{"formula": "La8CoIr2", "space_group": "C2/m", "property": "orbital make-up of the electronic states", "method": {"name": "r²SCAN, with Löwdin's projections of the states", "program": "our DFT code", "known_error": "In our tests on 61 crystals, our DFT code and VASP agreed within 0.05 eV on a centre and 1 point on a share nine times in ten, but another choice of orbitals often changes a share by 10 to 60% of itself, and typically moves a centre by 0.1 eV, or by 0.3 for an early metal's d and 0.7 for a metal's p."}, "notes": ["Our DFT code projects the states on free atoms' orbitals, made orthogonal by Löwdin's method, and our own script averages over energy, so counts and shares are approximate.", "A shell's centre is the mean energy of the middle 80% of its filled states, over all its element's atoms, and its marks are the means around their 10% and 90% points. Its count includes its share of the bonds, so a formally empty shell has one too.", "Energies are from the Fermi level, and states are counted down to −12 eV, or −17 for La 5d. A shell may have gaps between its marks, so its centre is a mean and needn't be a level. Weight in a distant band can pull a mark far out, and the centre too.", "Densities of states are of both spins, and are converged to about 5%, except beside narrow peaks and in dips. Those at the Fermi level are averaged over about 0.1 eV, so beside a steep edge they take in its tail.", "The rest of the states lies in shells that aren't named, such as most elements' outer s, or in no orbital, as between the atoms. Most metals' empty p shells aren't projected on, so their neighbours' counts and shares take in part of that weight.", "The d shell of La is wide enough to take in part of the neighbours' states, so its weight in the filled states and at the Fermi level can be too high.", "The f shell of La is empty in the free atom, so its count is mixed in from other states, and its weight in the filled states and at the Fermi level depends much on the projection.", "These states are calculated without spin–orbit coupling, which would split Ir 5d.", "The remaining notes are on the crystal's structure and ground state.", "r²SCAN puts the magnetic metals Cr, Fe and Co too low in energy beside many of their compounds, so one that has been made can seem unstable, most of all where that element is among its competing phases."], "structure": {"cell": {"a": 12.509, "b": 8.876, "c": 6.68, "beta": 103.28}, "sites": [["La", "4i", 0.1529, 0, 0.8044], ["La", "4i", 0.4143, 0, 0.2303], ["La", "8j", 0.1312, 0.2042, 0.2872], ["Co", "2a", 0, 0, 0], ["Ir", "4i", 0.3127, 0, 0.5631]], "relaxed_in": "r²SCAN", "starting_structure": "a calculated one from the Alexandria database"}, "values": {"filled_shells": {"La 5d": {"electrons_per_atom": 2.2, "centre_eV": -1.59, "lower_mark_eV": -3.4, "upper_mark_eV": -0.2}, "La 4f": {"electrons_per_atom": 0.2, "centre_eV": -1.7, "lower_mark_eV": -3.2, "upper_mark_eV": -0.2}, "Co 3d": {"electrons_per_atom": 7.9, "centre_eV": -1.77, "lower_mark_eV": -2.3, "upper_mark_eV": -1.2}, "Ir 5d": {"electrons_per_atom": 7.9, "centre_eV": -2.94, "lower_mark_eV": -3.3, "upper_mark_eV": -2.1}}, "states_at_the_fermi_level_per_eV_per_atom": 0.8, "mean_states_per_eV_per_atom_in_ranges_from_the_fermi_level": {"−1.5 to 0 eV": 0.97, "−0.3 to 0 eV": 1.03, "0 to 0.3 eV": 0.91, "0 to 1.5 eV": 1.39}, "shares_at_the_fermi_level_percent": {"La 5d": 72, "La 4f": 7, "Co 3d": 5, "Ir 5d": 3, "the rest": 13}, "states_at_the_fermi_level_per_eV_per_atom_of_its_element": {"La 5d": 0.79, "La 4f": 0.081, "Co 3d": 0.42, "Ir 5d": 0.12}}, "ground_state": {"method": "r²SCAN", "program": "our DFT code", "energy_above_hull_meV_per_atom": 55, "magnetic_order": "none"}, "notes_on_the_results": {"notes": ["Within 1.5 eV of the Fermi level the density of states, per eV and atom and averaged over about 0.1 eV, is highest (1.95) at the upper end of that range. Within 1.5 eV of the Fermi level it is lowest (0.71) at −0.55 eV."]}, "run_times": {"this_property": ["Our DFT code, r²SCAN single point with density of states (11 atoms, 150 k-points, 810-point k-mesh for the density of states): 72 s on 16 vCPUs (AMD EPYC)."]}}